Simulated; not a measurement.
{"formula": "Ho3Al2", "space_group": "P4_2/mnm", "property": "relaxed structure and formation energy", "method": {"name": "r²SCAN", "program": "our DFT code", "known_error": "On compounds of trivalent lanthanides with 4f in the core in our tests, it missed measured volumes by 1.5% and five formation enthalpies by 0.1 eV per atom on average. Its competing phases and elements may have used one too. Put on one zero, their energies agreed within 0.13 meV per atom in nine of ten, but about one magnetic run in fifty ended in another state."}, "notes": ["A learned potential took the relaxation's first steps, and DFT finished it. No distortion of lower symmetry was looked for, except any that an order of spins or orbitals brings, so the crystal may be unstable against one.", "The hull is built from a list of measured and predicted phases of these elements, in the same method. Most of those were relaxed by a learned potential and then loosely by DFT, which in a few left the potential's cell as it was.", "The states at the Fermi level are averaged over about 0.1 eV.", "A label such as Ho1 counts that element's sites, in the structure's order.", "Ho is calculated as trivalent, with its 4f electrons held in the core, so their moment and levels are left out. Its PAW file is pslibrary's, regenerated with an added f projector that was set by agreement with VASP."], "caution": "Some of these results are doubtful; see the notes after them.", "values": {"formation_energy_eV_per_atom": -0.379, "energy_above_hull_meV_per_atom": 14, "band_gap_eV": 0.0, "states_at_fermi_level_per_eV_per_atom": 0.65, "unenhanced_sommerfeld_coefficient_mJ_per_K2_per_mol_of_atoms": 1.54, "density_g_per_cm3": 7.23, "volume_Å3_per_atom": 25.22, "magnetic_order_without_4f_moments": "antiferromagnetic", "kind_of_order_is_decided_in_this_method": true, "net_moment_without_4f_moments_μB_per_formula_unit": 0.0, "dimensions_of_bonding": 3, "is_polar": false, "nearest_neighbours_Å": {"Al–Al": 2.74, "Ho–Al": 3.05}, "neighbours": {"Ho1": "4 Al at 3.29 Å and 10 Ho (4 at 3.50, 4 at 3.64 and 2 at 3.78 Å)", "Ho2": "6 Al (2 at 3.05 and 4 at 3.19 Å) and 5 Ho (1 at 3.49 and 4 at 3.64 Å)", "Ho3": "6 Al at 3.09 Å and 4 Ho at 3.50 Å", "Al": "2 Al at 2.74 and 2.96 Å and 8 Ho at 3.05 to 3.29 Å"}, "lowest_mixture_of_other_formulas": [{"formula": "Ho2Al", "space_group": "Pnma", "share_of_atoms": 0.6, "formation_energy_eV_per_atom": -0.337, "structure_is_from": "the Materials Project"}, {"formula": "HoAl", "space_group": "Pbcm", "share_of_atoms": 0.4, "formation_energy_eV_per_atom": -0.475, "structure_is_from": "the Materials Project"}], "energy_above_that_mixture_meV_per_atom": 14}, "measured": ["The measured Curie temperature is 40 K (quoted by Yamamoto et al., arXiv:2208.04027, 2022). The calculation holds the 4f electrons of Ho in the core, and so leaves out their moments.", "Measured on Ho3Al2 (phase not stated): density 7.232 g/cm³ (X-ray density)."], "structure": {"cell": {"a": 8.17, "c": 7.557}, "sites": [["Ho", "4d", 0, 0.5, 0.25], ["Ho", "4f", 0.1511, 0.1511, 0], ["Ho", "4g", 0.2979, 0.7021, 0], ["Al", "8j", 0.3815, 0.3815, 0.1958]], "relaxed_in": "r²SCAN", "before_relaxation": {"source": "a calculated one from the Materials Project", "space_group": "P4_2/mnm", "cell": {"a": 8.153, "c": 7.59}, "sites": [["Ho", "4d", 0, 0.5, 0.25], ["Ho", "4f", 0.1511, 0.1511, 0], ["Ho", "4g", 0.2984, 0.7016, 0], ["Al", "8j", 0.3815, 0.3815, 0.1964]]}}, "notes_on_the_results": {"notes": ["Its only moments lie outside the 4f shells of Ho. The real crystal's order would be set by the 4f moments, which are left out.", "The formation energy is relative to hcp Ho (with weak ferromagnetic 5d moments in r²SCAN; another order or stacking of that metal may lie slightly lower) and fcc Al.", "Another structure of this formula, one built by analogy with a form of Ho₃Ga₂, in space group I4/mcm, lies 1 meV per atom below the crystal, which counts as a tie, and its volume is about 2% larger.", "The relaxed crystal is itself among the listed phases, one from the Materials Project, and the Materials Project or the COD lists a sample in its space group.", "Formation energies here have false steps from one lanthanide to the next. The energy above the hull mostly cancels these steps. These calculations overstate the lanthanides' contraction. In our r²SCAN tests against measured cells, insulators' volumes were typically 2% too large with Pr or Nd and 1 to 2% too small with Dy to Tm, against 0.5% too large with Y, La or Lu.", "Only some starts reach its moments, and DFT often gives such a metal moments that the real one lacks, so this one's may not be real."]}, "run_times": {"relaxation_and_ground_state": ["The learned potential PET-OMat, first guess at the structure, which DFT may not use (20 atoms): 9 s on 4 vCPUs (AMD EPYC).", "Our DFT code, r²SCAN single point (20 atoms, 3×3×3 k-mesh, spin-polarised): 63 s on 4 vCPUs (AMD EPYC).", "Our DFT code, r²SCAN single point, 4 runs (20 atoms, 72 k-points, spin-polarised, light settings): 30 to 37 s each on 16 vCPUs (AMD EPYC), summing to 2.2 min.", "Our DFT code, r²SCAN relaxation, 2 runs (20 atoms): 14 s (5×5×5 k-mesh, 5 steps) and 2.6 min (180 k-points, spin-polarised, 3 steps) on 16 vCPUs (AMD EPYC).", "Our DFT code, r²SCAN single point (20 atoms, 72 k-points, light settings): 16 s on 4 vCPUs (AMD EPYC).", "Our DFT code, r²SCAN single point, 13 runs (20 atoms): from 12 s (180 k-points) to 2.3 min (180 k-points, spin-polarised) on 16 vCPUs (AMD EPYC), summing to 9.0 min.", "Our DFT code, r²SCAN single point with band energies (20 atoms, 180 k-points, bands at 88 k-points, spin-polarised): 2.5 min on 16 vCPUs (AMD EPYC).", "Together these used 4.5 vCPU-hours."]}}